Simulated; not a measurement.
{"series": "HCN* → CN* + H* on IrAl(110)", "what_changes": "the layer that covers the face", "about": "These values are gathered from the members' own records, and the series may have further members that aren't given here. A pair of members is compared in the methods that have both. The methods disagree on it if two put it in opposite orders, each by more than any stated margin, and it's otherwise too close to tell if one is within that margin. Signs are counted likewise. A percentage is null where the mean size is within the margin. Agreement between methods doesn't show that they're right.", "quantities": [{"quantity": "the top above the free molecule, in eV", "methods_and_checks": ["Plane-wave PAW DFT. rev-vdW-DF2 made the structures and vibrations, from starts that learned potentials proposed, and r²SCAN+rVV10, optB88-vdW and RPBE are single points on those structures. optB88-vdW is close kin to rev-vdW-DF2, so their agreement shows little. RPBE has no dispersion, so it binds large fragments too weakly, to the slab and to each other. A star marks what is adsorbed. Energies are electronic, with no zero-point energy unless they say so. PET-MAD ran with D3 dispersion. A covered cell keeps its whole layer, and no barrier to getting through that is counted. Against 15 barriers of small molecules on Ru, Rh, Ir and NiAl, derived from measurements (three are those of functionals that match molecular beams, one of them RPBE), the mean absolute error was 0.41 eV (46% of the mean size) in rev-vdW-DF2, 0.50 (55%) in r²SCAN+rVV10, 0.35 (39%) in optB88-vdW and 0.16 (18%) in RPBE. On average rev-vdW-DF2 put the 7 from the gas 0.56 eV (77%) too low, the 5 splittings on the surface 0.29 eV (31%) too low and the 3 recombinations 0.28 eV (22%) too high. In rev-vdW-DF2, 29 differences between them of over 0.2 eV (0.87 on average) were 58% off, and 86% had the right sign. So rev-vdW-DF2 missed our pass mark (0.2 eV and 25%, with differences under 50% off and 85% right in sign). RPBE met it. Trends between faces are barely tested. No measured case had a halogen, a precursor or a large ligand, or was on Mo or a silicide. That check is of clean faces. Among spectators only two values were checked, water's binding among O on Ru and CO's barrier to burning among O on Rh (with 0.44 of a layer, against the measured 0.5), and the mean absolute error was 0.18 eV (20% of the mean size) in rev-vdW-DF2, 0.33 (37%) in r²SCAN+rVV10, 0.18 (21%) in optB88-vdW and 0.27 (30%) in RPBE. These are too few for a pass."], "members": [{"member": "none", "rev-vdW-DF2": -0.35, "r²SCAN+rVV10": -0.51, "optB88-vdW": -0.28, "RPBE": 0.22}, {"member": "Al*, 16 in the cell, or 15.6 a nm²", "note": "Its own record lists doubts.", "rev-vdW-DF2": 0.12, "r²SCAN+rVV10": -0.15, "optB88-vdW": 0.07, "RPBE": 1.02}], "agreement": {"margin": 0.05, "all methods but RPBE": {"on_each_member's_sign": {"agree": 1, "disagree": 1}, "on_each_pair's_order": {"agree": 1, "disagree": 0}}, "all methods": {"on_each_member's_sign": {"agree": 0, "disagree": 2}, "on_each_pair's_order": {"agree": 1, "disagree": 0}}, "r²SCAN+rVV10 against rev-vdW-DF2": {"on_each_member's_sign": {"agree": 1, "disagree": 1}, "on_each_pair's_order": {"agree": 1, "disagree": 0}, "mean_difference": -0.215, "mean_absolute_difference_as_percent_of_the_mean_size": 91.5, "mean_absolute_difference_in_changes_between_members_as_percent_of_their_mean_size": 23.4}, "optB88-vdW against rev-vdW-DF2": {"on_each_member's_sign": {"agree": 2, "disagree": 0}, "on_each_pair's_order": {"agree": 1, "disagree": 0}, "mean_difference": 0.01, "mean_absolute_difference_as_percent_of_the_mean_size": 25.5, "mean_absolute_difference_in_changes_between_members_as_percent_of_their_mean_size": 25.5}, "RPBE against rev-vdW-DF2": {"on_each_member's_sign": {"agree": 1, "disagree": 1}, "on_each_pair's_order": {"agree": 1, "disagree": 0}, "mean_difference": 0.735, "mean_absolute_difference_as_percent_of_the_mean_size": 312.8, "mean_absolute_difference_in_changes_between_members_as_percent_of_their_mean_size": 70.2}}}]}